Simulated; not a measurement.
{"material": "amorphous Si₅₇Al₄₃ oxynitride with 10% N", "nominal_atomic_percent": {"Al": 15.93, "N": 6.3, "O": 56.67, "Si": 21.11}, "how_its_cells_were_made": "The learned potential PET-MAD-S 1.6 cooled 6 melts of about 101 atoms (starting temperature 3900 to 4200 K) at 86 to 93 K/ps, with its pressure corrected to DFT's, to 45% of their starting temperature, and then to 300 K in a few ps. VASP, in r²SCAN+rVV10 without spin, then relaxed each glass's atoms and volume at 0 K. Springs kept the hot anions from pairing. So fast a quench leaves more disorder than a real glass has, and the composition may really crystallise or unmix.", "cell": "Number 3 of 6. One cell's values scatter about the glass's.", "atoms_in_the_cell": {"Al": 17, "N": 7, "O": 59, "Si": 22}, "structure": {"method": "A learned potential's quench, last relaxed in r²SCAN+rVV10 by our DFT code.", "cubic_cell_side_angstrom": 10.825, "positions_angstrom": {"Al": [[9.67, 2.41, 8.89], [0.85, 5.33, 1.94], [9.17, 10.73, 1.22], [0.21, 9.12, 9.6], [5.4, 4.83, 1.14], [0.86, 8.97, 4.68], [6.61, 1.76, 1.11], [10.64, 5.8, 9.95], [6.93, 2.24, 8.26], [6.36, 7.63, 1.8], [0.05, 2.21, 2.59], [4.11, 0.6, 9.57], [3.57, 9.24, 4.07], [6.22, 4.03, 5.8], [2.5, 9.39, 7.24], [2.45, 6.24, 4.68], [3.63, 6.62, 2.37]], "N": [[10.23, 7.45, 9.42], [5.38, 9.53, 4.39], [10.14, 2.65, 7.13], [10.54, 6.76, 1.68], [5.22, 1.73, 8.51], [5.9, 9.33, 1.72], [6.78, 9.55, 9.6]], "O": [[1.21, 9.06, 0.43], [4.89, 4.25, 6.91], [3.59, 7.44, 4.03], [7.85, 2.85, 0.64], [0.07, 2.06, 10.08], [6.5, 4.96, 10.65], [2.43, 0.76, 9.97], [2.96, 4.75, 5.33], [0.29, 5.02, 6.23], [9.08, 3.52, 4.64], [9.61, 7.2, 6.76], [3.66, 10.69, 7.73], [4.16, 9.72, 10.43], [5.96, 1.05, 2.79], [5.8, 0.46, 6.25], [8.12, 3.49, 9.06], [3.68, 2.1, 6.14], [1.23, 8.62, 3.03], [5.54, 3.2, 1.79], [3.44, 8.02, 1.43], [7.49, 0.21, 0.68], [7.86, 7.28, 1.15], [3.74, 5.23, 0.78], [2.51, 3.24, 10.41], [10.79, 4.49, 8.8], [9.57, 1.28, 2.08], [9.65, 10.26, 10.27], [5.74, 8.74, 7.13], [8.27, 1.06, 8.74], [8.85, 1.04, 5.31], [5.1, 7.3, 9.16], [1.01, 7.22, 5.25], [8.98, 9.38, 8.07], [7.72, 9.55, 5.8], [1.11, 9.58, 8.23], [2.21, 5.73, 2.94], [10.13, 9.6, 4.85], [5.42, 6.24, 2.25], [1.08, 1.44, 3.82], [9.62, 6.12, 4.42], [1.28, 5.44, 0.13], [3.5, 2.27, 3.1], [3.1, 10.54, 2.94], [2.06, 3.54, 7.43], [7.42, 2.86, 6.61], [1.55, 1.58, 1.44], [3.14, 7.69, 7.3], [8.27, 5.16, 2.57], [5.67, 3.13, 4.43], [7.19, 5.27, 5.09], [0.1, 3.88, 2.3], [7.87, 10.28, 3.41], [9.78, 9.28, 1.84], [7.59, 7.23, 8.39], [5.31, 0.88, 0.18], [2.36, 9.54, 5.43], [3.2, 5.45, 9.0], [2.6, 7.74, 9.79], [9.12, 5.17, 0.09]], "Si": [[10.49, 6.4, 5.73], [7.85, 4.13, 10.54], [8.96, 2.51, 5.92], [8.73, 10.34, 4.82], [2.71, 4.82, 10.41], [6.01, 10.17, 0.22], [2.92, 8.77, 0.15], [6.26, 10.22, 3.13], [0.25, 8.39, 1.79], [5.08, 2.43, 3.19], [3.56, 7.02, 8.69], [3.4, 3.71, 6.47], [0.47, 3.9, 7.36], [6.3, 8.21, 8.55], [2.36, 1.13, 2.9], [4.56, 1.1, 7.09], [6.13, 9.72, 5.9], [8.97, 6.19, 1.49], [8.49, 4.98, 4.19], [1.58, 1.91, 10.62], [8.34, 10.3, 9.24], [9.13, 7.75, 8.19]]}}, "density": {"method": "The volume that VASP's r²SCAN+rVV10 gave after the learned potential's quench.", "known_error": "It was 4% from the measured density (root mean square) in 45 oxide glasses and dense films.", "g_per_cm3": 2.77}, "thermal_conductivity": {"method": "Calculated by the harmonic theory of Allen and Feldman, in r²SCAN+rVV10 without spin, by our plane-wave PAW DFT code. That relaxed the cell's atoms again at its volume, to 0.003 eV/Å, and found its force constants by perturbation theory, at 500 eV and Γ. They were interpolated to 4×4×4 wavevectors, with the long-ranged forces of the Born charges. A mode's diffusivity sums its couplings to the others by the heat flux, and we gave that sum's delta function a Gaussian's standard deviation of 1.5 meV, which is four spacings of the lower half of the modes. The modes have Bose–Einstein statistics, and the structure is frozen at every temperature. Anharmonicity, the long free paths of sound waves, any electrons' heat and a film's interfaces are left out.", "known_error": "It usually reads low, and it failed its check on films. For about 55 bulk oxide glasses at room temperature, it gave a median 0.8 of the measured value, and 0.65 to 1.1 for eight in ten. About a quarter of those were measured as diffusivities, which we multiplied by our own heat capacities. For 19 oxide and nitride films the median was 0.8 too, but that range was 0.5 to 1.6, and it predicted the changes between one laboratory's films no better than assuming none. In–Zn and In–Ga–Zn oxides read 0.45 to 0.75, and no oxide of Hf or Zr could be checked. Other temperatures are nearly unchecked, and the cold values can be much lower still, as Si₃N₄'s was at 100 K.", "at_300_k_w_per_m_k": 1.12, "along_x_y_and_z_at_300_k_w_per_m_k": [1.29, 1.06, 0.998], "by_temperature_w_per_m_k": {"100 K": 0.482, "150 K": 0.719, "200 K": 0.893, "250 K": 1.02, "300 K": 1.12, "400 K": 1.24, "500 K": 1.32, "600 K": 1.37}}, "dielectric_response": {"method": "Perturbation theory in r²SCAN+rVV10 by our DFT code, on a shifted 2×2×2 mesh, with the ions' part from the harmonic modes at Γ. One soft mode can dominate that part in a cell.", "known_error": "These weren't themselves checked against measurements. In 356 oxide cells both constants were a median 2% above those of a method in VASP, whose static constant erred by about 25% against measured oxides. That one was 1.6 to 1.8 times too high for five of nine films with much La or Zr, and only 0.4 to 0.6 of the four highest measured constants, those of Nb₂O₅, SrTa₂O₆, LaLuO₃ and a bismuth borate.", "electronic_dielectric_constant": 2.67, "static_dielectric_constant": 6.7, "mean_born_charges_e": {"Al": 2.74, "N": -2.05, "O": -1.75, "Si": 3.23}}, "run_times": ["r²SCAN+rVV10 relaxation, perturbation theory with a field and Allen–Feldman sums in our DFT code (105 atoms): 406 s on 16 vCPUs (AMD EPYC)."]}